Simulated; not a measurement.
{"formula": "VNi4Pd3", "space_group": "I4/mmm", "property": "magnetocrystalline anisotropy and orbital moments", "method": {"name": "r²SCAN with spin–orbit coupling, in the projected form, by second variation, summed by tetrahedra, without the spins' canting", "program": "dft", "known_error": "On 20 ferromagnetic metals in our tests, given their measured structures and orders, it had the measured easy direction for 16 and the anisotropy constant within a factor of two for 10, but another order can reverse its sign. r²SCAN has no unique form for spins that can tilt. On 60 random magnets with small cells, in the DFT code but with smearing, older PAW data and coarser k-meshes, the spin–orbit part in its multicollinear form, which we trust less, differed from the projected form's by a median of 21%, and had the other sign for 6."}, "notes": ["The anisotropy is for 0 K, and includes the dipolar energy. We haven't tested the orbital moments against measurements.", "An element's sites are numbered as they come in the structure."], "caution": "The crystal's structure or ground state is in some doubt; see the notes after the results.", "structure": {"cell": {"a": 3.752, "c": 14.116}, "sites": [["V", "2a", 0, 0, 0], ["Ni", "8g", 0, 0.5, 0.1196], ["Pd", "2b", 0, 0, 0.5], ["Pd", "4e", 0, 0, 0.2516]], "relaxed_in": "r²SCAN", "starting_structure": "a calculated one from the Alexandria database"}, "values": {"anisotropy_constant_MJ_per_m3": 0.19, "anisotropy_energy_meV_per_magnetic_atom": 0.12, "easy_axis": "c", "direction_is_clear_of_the_k_point_error": true, "orbital_moments_μB": {"spins along c": {"V": -0.008, "Ni": 0.023, "Pd1": 0.004, "Pd2": 0.012}, "spins along a": {"V": -0.006, "Ni": 0.023, "Pd1": 0.005, "Pd2": 0.01}}}, "ground_state": {"method": "r²SCAN", "program": "dft", "energy_above_hull_meV_per_atom": 86, "magnetic_order": "ferrimagnetic"}, "notes_on_the_results": {"notes": ["Spin–orbit coupling is added to the collinear state by second variation. In r²SCAN the spin moments within atomic spheres are V −0.74, Ni 0.25, Pd1 0.06, Pd2 0.10 μB.", "The easy axis is c. Spins at right angles to it, along a, cost 0.116 meV per magnetic atom more, so K = 0.186 MJ/m³, to within about 0.017 from the k-points and how they are summed.", "In meV per magnetic atom, the energy along a less that along c is made of +0.099 from spin–orbit coupling in second variation with smearing, +0.021 from removing the smearing and −0.005 from the dipolar fields between the atoms (without a sample's shape). Half the change in each element's spin–orbit energy is V +0.010, Ni +0.049, Pd +0.033. That splits what two elements cause together equally between them, and would add up to the first part if second order were exact.", "Orbital moments are means over a site's atoms, projected on orthogonalised (Löwdin) atomic orbitals, in second variation, and positive where parallel to the atom's spin.", "The dipolar part is summed over the spin density of the run without spin–orbit coupling. It leaves out each atom's field on itself, taking an atom to be all the points that lie nearest to it.", "In its projected form, r²SCAN sees the spin density only along the direction that is being tested, so a tilt of the spins away from that direction has no exchange field. Symmetry lets the spins cant when they lie along some of these directions. The projected form leaves out the energy of that canting, which can exceed the whole anisotropy, and reverse its sign.", "The finest k-mesh has 4,096 points. The directions' energies are summed on it by tetrahedra, which have no smearing but converge more slowly with the k-mesh. The density, the spin and orbital moments and the elements' shares have a Gaussian smearing of 0.1 eV. The PAW data and the cutoff, of 528 eV, are the defaults of the DFT code.", "The remaining notes are on the crystal's structure and ground state.", "DFT often gives a metal weak moments that the real one lacks, so this one's may not be real."]}, "run_times": {"this_property": ["r²SCAN single point (8 atoms, 512 k-points, spin-polarised): 25 s on 4 vCPUs (Intel Xeon).", "NumPy and SciPy, dipolar sum over the spin density: 4 s on 4 vCPUs (Intel Xeon).", "r²SCAN single point with force-theorem magnetic anisotropy, continued from the converged state, 2 runs (8 atoms, 512 k-points, spin-polarised): 71 s and 3.1 min (4,096-point k-mesh for the non-self-consistent bands) on 4 vCPUs (Intel Xeon).", "Together these used 19 vCPU-minutes."]}}